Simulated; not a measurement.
{"formula": "Ba2InRhO6", "space_group": "Fm-3m", "property": "plasma frequency and Fermi velocity", "method": {"name": "r²SCAN", "program": "The DFT code and BoltzTraP2 26.3.1", "known_error": "In our tests on 28 metals, its plasma frequencies missed the measured ones by 13% in the median and were mostly too high, most of all in the magnets Fe and FeSn, at 1.7 and 2.6 times the measured."}, "notes": ["BoltzTraP2 interpolated the bands from 14190 irreducible k-points. The sums over the Fermi surface are at 300 K, without spin–orbit coupling. The plasma frequency is Drude's, unscreened. All electrons are taken to have one mean free path λ, which isn't calculated. Correlations that make electrons heavier are left out.", "These are the figures of the magnetic order that is given, and can change much with that order.", "The remaining notes are on the crystal's structure and ground state.", "Without a U, r²SCAN can turn an insulating oxide or halide with moments into a metal.", "r²SCAN can give a metal moments that are too large, or that the real one lacks, and can choose the wrong order."], "caution": "The crystal's structure or ground state is in some doubt; see the notes after the results.", "structure": {"cell": {"a": 8.207}, "sites": [["Ba", "8c", 0.25, 0.25, 0.25], ["In", "4a", 0, 0, 0], ["Rh", "4b", 0.5, 0.5, 0.5], ["O", "24e", 0.2605, 0, 0]], "relaxed_in": "r²SCAN", "starting_structure": "a calculated one from the Alexandria database"}, "values": {"plasma_frequency_eV": 1.1, "rms_fermi_velocity_1e5_m_per_s": 1.4, "resistivity_times_mean_free_path_1e-16_ohm_m2": 65.3, "spin_polarisation_of_current_percent": -100}, "ground_state": {"method": "r²SCAN", "program": "dft", "energy_above_hull_meV_per_atom": 8, "magnetic_order": "ferromagnetic"}, "notes_on_the_results": {"notes": ["The mean plasma frequency is 0.00 eV for the majority spin and 1.10 eV for the minority spin, which add in squares. In these sums the two spins have 0.00 and 0.33 states per eV and atom. With one relaxation time, the current's spin polarisation is 100%, in favour of the minority spin.", "The remaining notes are on the crystal's structure and ground state.", "The Rh ions lie on a symmetry axis and, by a rough count from the net moment, may have their d level partly filled. Uniform strains that split it led to no clearly lower state, but no run started from a Jahn–Teller distortion that alternates from ion to ion. So r²SCAN could have missed a gap that needs such a distortion, or an order of the orbitals or charges.", "The ground state leaves out spin–orbit coupling, which is strong on Rh, and can change or remove the moments, and with them the order and any gap."]}, "run_times": {"this_property": ["r²SCAN single point with band energies, 36 runs (10 atoms, 1,024 k-points, spin-polarised): from 10 s (bands at 29 k-points) to 41 s (bands at 1,014 k-points) on 16 vCPUs (AMD EPYC), summing to 15 min.", "BoltzTraP2, band interpolation and Boltzmann transport, 6 runs (10 atoms, 3 bands): from 3 s (29 irreducible k-points) to 89 s (2,456 irreducible k-points) on 4 vCPUs (AMD EPYC), summing to 2.0 min.", "BoltzTraP2, band interpolation and Boltzmann transport, 2 runs (10 atoms, 3 bands): 9.1 min (6,851 irreducible k-points) and 37 min (14,190 irreducible k-points) on 32 vCPUs (AMD EPYC).", "Together these used 29 vCPU-hours."]}}